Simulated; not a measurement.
{"formula": "Ag5ZnAl2", "space_group": "Pbam", "property": "Bader charges", "method": {"name": "r²SCAN, with Bader's analysis of the density", "program": "our DFT code", "known_error": "In our tests on over 100 crystals, our DFT code's and VASP's mean charges of an element differed by 0.01 e in the median, and by about 0.3 e at most, in perchlorates, where our DFT code's match a calculation with all the electrons."}, "notes": ["Sites are numbered by element in the order of the structure's list, and are given only where an element's atoms differ by 0.05 e or more.", "A Bader charge is not an oxidation state: in a salt it's usually smaller, and in an alloy it also counts how the atoms share the space.", "Our own script averages the atoms' charges, and gives any maximum of the density on a bond between two like atoms of a non-metal or metalloid to those atoms.", "Electrons between the atoms, as in an electride, count as an atom's unless the density has a maximum there."], "structure": {"cell": {"a": 5.559, "b": 10.808, "c": 4.318}, "sites": [["Ag", "2a", 0, 0, 0], ["Ag", "4g", 0.1046, 0.2576, 0], ["Ag", "4h", 0.1714, 0.6134, 0.5], ["Zn", "2c", 0, 0.5, 0], ["Al", "4h", 0.1681, 0.8694, 0.5]], "relaxed_in": "r²SCAN", "starting_structure": "a calculated one from the Alexandria database"}, "values": {"mean_charges_e": {"Ag": -0.51, "Zn": 0.32, "Al": 1.12}, "charges_of_unlike_sites_e": {"Ag1": -0.63, "Ag2": -0.37, "Ag3": -0.59}, "mean_basin_volumes_Å3": {"Ag": 18.9, "Zn": 12.9, "Al": 11.1}}, "ground_state": {"method": "r²SCAN", "program": "our DFT code", "energy_above_hull_meV_per_atom": 26, "magnetic_order": "none"}, "run_times": {"this_property": ["Our DFT code, r²SCAN single point with Bader charges (16 atoms, 378 k-points): 34 s on 16 vCPUs (Intel Xeon)."]}}